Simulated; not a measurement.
{"formula": "BaPdS2", "space_group": "Cmcm", "property": "point defect", "of": {"defect": "Pd vacancy"}, "method": {"name": "HSE06 supercell at one k-point, with the atoms held where r²SCAN+rVV10 left them after a search in PBEsol, and corrected for its size", "program": "VASP 6.6.1, with our DFT code for the band gap and the permittivities, and pydefect 0.10.1 for the correction", "known_error": "This sort of defect wasn't checked systematically, but donors' levels deeper than 0.1 eV were 0.3 eV from measured ones on average, and anion vacancies' 0.5 eV."}, "caution": "Some of these results are doubtful; see the notes after them.", "values": {"host_band_gap_eV": 1.19, "stable_charges": null, "transition_levels": [{"charges": "+2/0", "above_valence_band_eV": null, "below_conduction_band_eV": null}, {"charges": "0/-2", "above_valence_band_eV": 0.91, "below_conduction_band_eV": 0.28}]}, "structure": {"cell": {"a": 6.782, "b": 10.663, "c": 5.6}, "sites": [["Ba", "4c", 0, 0.3496, 0.25], ["Pd", "4a", 0, 0, 0], ["S", "8g", 0.2374, 0.0965, 0.25]], "relaxed_in": "r²SCAN+rVV10", "starting_structure": "a calculated one from the Materials Project"}, "ground_state": {"method": "r²SCAN+rVV10", "program": "our DFT code", "energy_above_hull_meV_per_atom": 15, "magnetic_order": "none"}, "notes_on_the_results": {"notes": ["Charges from +2 to −2 were calculated, in a supercell of 48 atoms whose images lie 10.7 Å apart. There, at one mean-value k-point, away from Γ, VASP relaxed 19 defect structures with PBEsol, and then, with r²SCAN+rVV10, the best at each charge that the defect held. A relaxation stops, often at its first step in the second functional, once it is predicted to gain under 4 meV more in the first or 8 meV in the second, and that gain is counted. One that runs out of steps may have up to 50 meV left. The size correction (after Kumagai and Oba) uses a static permittivity of 10 to 27 by axis, from our DFT code's perturbation theory with r²SCAN. That functional gives this crystal a direct gap of only 0.32 eV, so the permittivity is a rough one, from a coarse k-mesh that avoids the points of high symmetry.", "VASP then ran HSE06 on three of the defect's structures and on the perfect cell, with the atoms held. Those are the states that were stable in r²SCAN or might become so, and the hybrid hasn't tested any other charge. The valence-band top is the perfect cell's highest level, moved by r²SCAN's step from its k-point to the true top, and the gap of 1.2 eV is HSE06's by our DFT code.", "As the Fermi level rises through the gap, the defect's charge seems to go from +2 to 0, then −2. (+2/0) isn't settled: at a charge of +1, its electron might trap itself in so polar a crystal, and no distortion that would trap it was calculated. Whatever that state's energy, the charges +2 and 0 cross 0.47 eV above the valence-band top and 0.73 eV below the conduction-band bottom. The charge of 0 may not be stable at all, since the state at a charge of +1 may lie lower. (0/−2) lies 0.91 eV above the valence-band top and 0.28 eV below the conduction-band bottom. It takes more than one electron at once, and there the charge −1 lies at most 0.28 eV higher (which is what a free electron adds to the charge of 0), so the size of any negative U isn't known.", "Counting from the valence-band top, the study from r²SCAN+rVV10's energies, in the same gap, has (+2/0) unsettled at 0.38 eV; (0/−2) at 0.84 eV.", "At a charge of −2, its 4 nearest S (at first 2.37 Å away) move about 0.25 Å outwards, and its 2 nearest Pd (at first 2.80 Å away) move about 0.15 Å inwards. At a charge of 0, its 4 nearest S (at first 2.37 Å away) move by up to 0.3 Å outwards and 0.7 Å inwards, and its 2 nearest Pd (at first 2.80 Å away) move about 0.3 Å inwards, and two S have formed a bond of 2.10 Å. At a charge of +2, its 4 nearest S (at first 2.37 Å away) move about 0.5 Å inwards, and its 2 nearest Pd (at first 2.80 Å away) move about 0.4 Å inwards, and 4 atoms have between them formed 2 S–S bonds of 2.08 Å.", "At a charge of 0 or above, the vacancy's holes can bond the anions around it in many ways. So further starting structures brought those anions together, or moved one towards the empty site. The most promising new structures, if any, were also relaxed in r²SCAN+rVV10, and count where it finds them clearly lower. A still lower one isn't ruled out. That near the conduction-band bottom, and at so high a charge, (0/−2) may not lie in the gap at all, given the error of the correction for the cell's size.", "The remaining notes are on the crystal's structure and ground state.", "In r²SCAN+rVV10, a gap as narrow as this crystal's is often half the real one, or less."]}, "run_times": {"this_property": ["Our DFT code, r²SCAN single point, 2 runs (8 atoms): 9 s (48 k-points) and 11 s (192 k-points) on 4 vCPUs (AMD EPYC).", "Our DFT code, r²SCAN single point with band energies, 3 runs (8 atoms): from 6 s (105 k-points, bands at 4 k-points) to 20 s (120 k-points, bands at 108 k-points) on 4 vCPUs (AMD EPYC), summing to 37 s.", "Our DFT code, HSE06 single point with band energies (8 atoms, 105 k-points, bands at 1 k-point): 78 s on 16 vCPUs (AMD EPYC).", "Our DFT code, r²SCAN DFPT permittivity and Born charges with their ground state (8 atoms, 48 k-points): 3.3 min on 4 vCPUs (AMD EPYC).", "Our DFT code, r²SCAN DFPT Γ-point phonons with their ground state (8 atoms, 48 k-points): 5.0 min on 16 vCPUs (AMD EPYC).", "pydefect, finite-size charge corrections, 21 runs: 2 to 5 s each on 4 vCPUs, summing to 51 s.", "Its runs, timed or not, include those on the perfect crystal, and the semilocal search for the defect's structures."]}}